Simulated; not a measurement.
{"material": "C2/m TaSb₂(20-1) on Pnma PdGe(011)", "family": "joints between two conductors", "design": {"substrate": "PdGe", "film": "TaSb2", "fit": 1}, "method": "One abrupt interface between two stoichiometric slabs in vacuum, at 0 K, with the film strained to the substrate. Indices are on the axes of each space group's standard setting. Each crystal was relaxed beforehand in r²SCAN+rVV10 in VASP. The learned potential PET-MAD ranked its faces and endings, and with D3 chose the arrangement, and but for magnetic metals and some other magnets set the film's thinning and inner displacements and each slab's far face, which DFT holds as they are. r²SCAN+rVV10 in our DFT code (PAW, 480 eV, dipole correction) relaxed up to 6 Å on each side of the interface, and the same atoms of each slab alone, for up to three pairs of endings. The values are those of the pair with the highest work of separation less the cost of its two cuts, which is the potential's less what the bare slabs gain in DFT.", "check_against_measurements": {"summary": "The works were compared with published values for 30 pairs. The 6 pairs of solid elements, whose values rest on estimated surface energies, were 0.27 J/m² off (root mean square), but the 24 of a metal on a carbide, nitride or boride, mostly measured as liquid drops and then raised by 28% (the median by which the solid metals' calculated surface energies exceed their liquids' measured surface tensions), were 1.3 J/m² too high on average, and their differences hardly beat predicting none (1.15 against 1.26 J/m²). The work functions of 41 faces, nearly all of elements, were 0.31 eV off, and 0.11 eV too low on average. Works between other compounds, and the distance, are unchecked. About a fifth of the library was added after this comparison: most of its magnets, ordered alloys and semimetals, every crystal of over 24 atoms, and those with Pr, Nd or a noble gas.", "properties": {"work of separation": {"bar": "missed, with an error in a change of 1.18 J/m², against a bar of 0.45 and 1.44 for predicting no change", "least_change_taken_as_resolved": "1.45 J/m²"}, "contact potential": {"bar": "missed, with an error in a change of 0.41 eV, against a bar of 0.30 and 0.82 for predicting no change", "least_change_taken_as_resolved": "0.45 eV"}}}, "warnings": ["Nothing tests how far the two crystals would react in time, or whether this interface could be grown. Other faces, endings or oxygen contents can give very different values."], "caution": "Some of these results are doubtful; see the notes after them.", "substrate": {"formula": "PdGe", "space_group": "Pnma", "lattice_lengths_A": [5.766, 3.518, 6.301], "face": "(011)", "cells_in_the_ending": 1, "outer_planes_before_relaxing": "Ge₂, Pd₂ at 0.8 Å, Pd₂ at 1.2 Å, Ge₂ at 2.0 Å", "on_the_relaxed_bare_face": "each element's outermost atom lies at a depth of 0.0 Å for Ge and 0.9 Å for Pd", "bare_work_function_eV": 4.72}, "film": {"formula": "TaSb2", "space_group": "C2/m", "lattice_lengths_A": [10.245, 3.672, 8.328], "face": "(20-1)", "cells_in_the_ending": 1, "outer_planes_before_relaxing": "Sb, Sb at 0.3 Å, Ta at 1.0 Å, Ta at 2.1 Å", "on_the_relaxed_bare_face": "each element's outermost atom lies at a depth of 0.0 Å for Sb and 1.0 Å for Ta", "note": "The lattice lengths are the unstrained crystal's, and the bare levels the strained film's.", "bare_work_function_eV": 4.86}, "fit": "3 cells of TaSb₂(20-1) on 2 of PdGe(011), with [1-32] along [11-1], in 83.2 Å² and 118 atoms; the film is strained by +4.7% and −0.2% in the plane and −1.0% along its normal", "values": {"work_of_separation_J_per_m2": 1.49, "shortest_distance_across_A": 2.67, "contact_potential_eV": 0.14}, "standard_errors": {}, "definitions": {"work_of_separation_J_per_m2": "The energy to part the interface into two relaxed slabs, with the film still strained.", "shortest_distance_across_A": "The shortest distance between an atom of the substrate and one of the film.", "contact_potential_eV": "The film's work function less the substrate's, on the bare faces that join."}, "search": ["the learned potential PET-MAD, with D3's dispersion, relaxed 32 placings, and has a work of separation of 1.58 J/m² for this one", "PdGe ends, before relaxing and in one cell of its face, in Ge₂, Pd₂ at 0.8 Å, Pd₂ at 1.2 Å, Ge₂ at 2.0 Å", "TaSb₂ ends, before relaxing and in one cell of its face, in Sb, Sb at 0.3 Å, Ta at 1.0 Å, Ta at 2.1 Å"], "other_endings": [], "bonding": "shortest distance across 2.67 Å (Sb–Ge, the film's atom first); contacts within 1.17 times their covalent radii and 0.7 Å of both atoms' shortest: Sb–Ge 4.8 per nm² at 2.67–3.01 Å, Ta–Ge 2.4 per nm² at 2.70–2.81 Å, Sb–Pd 6.0 per nm² at 2.75–3.19 Å", "structure": {"cell_A": [[5.766, 7.217, 0.0], [-5.766, 7.217, 0.0], [0.0, 0.0, 40.32]], "symbols": "Ge Ge Pd Pd Pd Pd Ge Ge Ge Ge Pd Pd Pd Pd Ge Ge Ge Ge Pd Pd Pd Pd Ge Ge Ge Ge Pd Pd Pd Pd Ge Ge Ge Ge Pd Pd Pd Pd Ge Ge Ge Ge Pd Pd Pd Pd Ge Ge Ge Ge Pd Pd Pd Pd Ge Ge Ge Ge Pd Pd Pd Pd Ge Ge Sb Sb Ta Ta Sb Sb Sb Sb Ta Ta Sb Sb Sb Sb Ta Ta Sb Sb Sb Sb Ta Ta Sb Sb Sb Sb Ta Ta Sb Sb Sb Sb Ta Ta Sb Sb Sb Sb Ta Ta Sb Sb Sb Sb Ta Ta Sb Sb Sb Sb Ta Ta Sb Sb", "substrate_atoms": 64, "positions_from_the_learned_potential_A": [[-3.87, 7.64, 7.25], [1.0, 4.03, 7.25], [-2.91, 9.81, 8.11], [0.03, 13.42, 8.1], [2.81, 5.48, 8.35], [0.08, 1.88, 8.35], [-1.82, 7.63, 9.03], [-1.06, 11.23, 9.04], [-3.98, 9.28, 10.24], [1.1, 5.67, 10.24], [2.93, 4.19, 11.04], [-0.05, 7.8, 11.03], [2.88, 7.17, 11.37], [0.01, 3.56, 11.37], [-1.82, 9.3, 12.19], [-1.06, 12.91, 12.19], [1.82, 3.78, 13.27], [-4.67, 7.41, 13.27], [2.88, 5.94, 14.1], [-0.03, 9.55, 14.08], [-2.9, 8.88, 14.47], [0.02, 5.26, 14.4], [-1.8, 11.04, 15.23], [-1.08, 7.39, 15.28], [1.77, 5.5, 16.36], [1.1, 1.76, 16.4], [-2.78, 7.61, 17.34], [-0.1, 11.32, 17.1], [-2.98, 10.56, 17.36], [0.1, 7.08, 17.44], [3.72, 5.56, 18.34], [-1.02, 9.22, 18.1], [1.9, 7.64, 7.25], [1.0, 11.25, 7.25], [2.86, 9.81, 8.11], [0.03, 6.2, 8.1], [-2.95, 5.48, 8.35], [0.08, 9.09, 8.35], [3.95, 7.63, 9.03], [-1.06, 4.02, 9.04], [1.78, 9.28, 10.24], [1.1, 12.89, 10.24], [-2.83, 4.19, 11.04], [-0.05, 0.58, 11.03], [-2.89, 7.17, 11.37], [0.01, 10.78, 11.37], [3.95, 9.3, 12.19], [-1.06, 5.69, 12.19], [1.8, 11.03, 13.27], [1.04, 7.4, 13.27], [-2.86, 5.92, 14.12], [-0.0, 2.32, 14.12], [2.84, 8.92, 14.36], [0.04, 12.52, 14.42], [-1.82, 3.81, 15.25], [4.68, 7.42, 15.17], [-3.87, 5.5, 16.46], [1.1, 9.23, 16.35], [2.91, 7.63, 16.94], [-0.01, 3.95, 17.11], [2.89, 10.6, 17.49], [-0.05, 14.08, 17.33], [-1.56, 5.45, 18.42], [-1.08, 1.83, 18.07], [0.81, 7.53, 33.07], [0.82, 11.52, 32.86], [2.74, 9.46, 32.03], [-4.95, 6.64, 30.98], [-3.03, 4.6, 30.44], [0.82, 8.68, 30.03], [2.74, 6.84, 28.07], [2.74, 10.94, 27.76], [0.82, 8.88, 27.13], [-3.02, 6.01, 26.0], [0.82, 11.17, 25.38], [2.74, 8.06, 25.07], [-3.04, 6.2, 23.13], [0.82, 10.29, 22.76], [2.65, 8.24, 22.13], [0.79, 12.67, 21.14], [2.58, 10.6, 20.23], [0.82, 7.25, 20.06], [4.66, 7.53, 33.07], [-1.11, 4.31, 32.86], [0.81, 2.24, 32.03], [-1.1, 6.64, 30.98], [0.82, 4.6, 30.44], [-1.11, 1.46, 30.03], [-4.95, 6.84, 28.07], [0.82, 3.72, 27.76], [-1.1, 1.67, 27.13], [0.82, 6.01, 26.0], [-1.1, 3.95, 25.38], [-4.95, 8.06, 25.07], [0.81, 6.18, 23.08], [-1.11, 3.05, 22.69], [-4.85, 8.3, 22.18], [-1.2, 5.37, 21.07], [0.87, 3.49, 20.1], [4.74, 7.6, 20.29], [-3.03, 7.53, 33.07], [2.74, 4.31, 32.86], [-1.11, 9.46, 32.03], [2.74, 6.64, 30.98], [-1.1, 11.81, 30.44], [-3.03, 8.68, 30.03], [-1.1, 6.84, 28.07], [-1.1, 10.94, 27.76], [-3.02, 8.88, 27.13], [4.66, 6.01, 26.0], [2.74, 3.95, 25.38], [-1.1, 8.06, 25.07], [4.67, 6.25, 23.13], [-3.02, 10.36, 22.69], [-1.1, 8.2, 22.16], [2.9, 5.42, 20.97], [-1.0, 10.51, 20.4], [-3.09, 7.38, 20.09]], "relaxed_positions_A": [[-3.87, 7.64, 7.25], [1.0, 4.03, 7.25], [-2.91, 9.81, 8.11], [0.03, 13.42, 8.1], [2.81, 5.48, 8.35], [0.08, 1.88, 8.35], [-1.82, 7.63, 9.03], [-1.06, 11.23, 9.04], [-3.98, 9.28, 10.24], [1.1, 5.67, 10.24], [2.93, 4.19, 11.04], [-0.05, 7.8, 11.03], [2.88, 7.17, 11.37], [0.01, 3.56, 11.37], [-1.82, 9.3, 12.19], [-1.06, 12.91, 12.19], [1.83, 3.77, 13.28], [-4.66, 7.39, 13.27], [2.91, 5.91, 14.09], [-0.02, 9.52, 14.06], [-2.9, 8.86, 14.48], [0.03, 5.25, 14.39], [-1.76, 11.02, 15.21], [-1.07, 7.38, 15.27], [1.78, 5.5, 16.35], [1.07, 1.76, 16.41], [-2.83, 7.62, 17.39], [-0.1, 11.32, 17.14], [-2.96, 10.54, 17.31], [0.08, 7.05, 17.45], [3.65, 5.51, 18.33], [-1.03, 9.19, 18.08], [1.9, 7.64, 7.25], [1.0, 11.25, 7.25], [2.86, 9.81, 8.11], [0.03, 6.2, 8.1], [-2.95, 5.48, 8.35], [0.08, 9.09, 8.35], [3.95, 7.63, 9.03], [-1.06, 4.02, 9.04], [1.78, 9.28, 10.24], [1.1, 12.89, 10.24], [-2.83, 4.19, 11.04], [-0.05, 0.58, 11.03], [-2.89, 7.17, 11.37], [0.01, 10.78, 11.37], [3.95, 9.3, 12.19], [-1.06, 5.69, 12.19], [1.81, 11.01, 13.26], [1.07, 7.39, 13.27], [-2.85, 5.9, 14.14], [-0.01, 2.28, 14.11], [2.85, 8.91, 14.39], [0.07, 12.51, 14.41], [-1.8, 3.81, 15.25], [4.69, 7.39, 15.22], [-3.9, 5.5, 16.51], [1.08, 9.2, 16.35], [2.9, 7.63, 16.99], [0.0, 3.97, 17.11], [2.88, 10.58, 17.47], [-0.06, 14.07, 17.47], [-1.56, 5.42, 18.43], [-1.07, 1.86, 18.1], [0.8, 7.5, 33.14], [0.8, 11.5, 32.93], [2.72, 9.43, 32.1], [-4.97, 6.62, 31.05], [-3.04, 4.57, 30.51], [0.8, 8.65, 30.1], [2.72, 6.81, 28.14], [2.72, 10.91, 27.83], [0.8, 8.86, 27.2], [-3.04, 5.98, 26.07], [0.8, 11.14, 25.45], [2.72, 8.03, 25.14], [-3.04, 6.18, 23.16], [0.83, 10.27, 22.77], [2.68, 8.21, 22.15], [0.8, 12.64, 21.12], [2.62, 10.57, 20.21], [0.79, 7.26, 20.1], [4.64, 7.5, 33.14], [-1.12, 4.28, 32.93], [0.8, 2.21, 32.1], [-1.12, 6.62, 31.05], [0.8, 4.57, 30.51], [-1.12, 1.43, 30.1], [-4.96, 6.81, 28.14], [0.8, 3.7, 27.83], [-1.12, 1.64, 27.2], [0.8, 5.98, 26.07], [-1.12, 3.92, 25.45], [-4.96, 8.03, 25.14], [0.8, 6.17, 23.12], [-1.12, 3.05, 22.73], [-4.9, 8.24, 22.24], [-1.21, 5.35, 21.1], [0.78, 3.39, 20.15], [4.74, 7.48, 20.29], [-3.05, 7.5, 33.14], [2.72, 4.28, 32.93], [-1.13, 9.43, 32.1], [2.72, 6.62, 31.05], [-1.12, 11.78, 30.51], [-3.05, 8.65, 30.1], [-1.12, 6.81, 28.14], [-1.12, 10.91, 27.83], [-3.04, 8.86, 27.2], [4.64, 5.98, 26.07], [2.73, 3.92, 25.45], [-1.12, 8.03, 25.14], [4.63, 6.19, 23.16], [-3.06, 10.31, 22.73], [-1.13, 8.19, 22.18], [2.8, 5.38, 21.01], [-1.03, 10.51, 20.41], [-3.09, 7.37, 20.14]], "largest_force_eV_per_A": 0.02}, "notes_on_the_results": {"warnings": ["TaSb₂ has few states at its Fermi level, which its faces, strain or doping can therefore move, and it's calculated without spin–orbit coupling."]}, "run_times": ["structure search with the learned potential PET-MAD and D3 (118 atoms): 224 s on 16 vCPUs (AMD EPYC).", "r²SCAN+rVV10 relaxation of a slab in our DFT code, 3 runs (54 to 118 atoms): 39 to 436 s each on 16 vCPUs (AMD EPYC, Intel Xeon).", "r²SCAN+rVV10 single point of a slab in our DFT code (118 atoms): 511 s on 60 vCPUs (Intel Xeon).", "r²SCAN+rVV10 single point of a slab in our DFT code, 2 runs (54 to 64 atoms): 60 to 158 s each on 16 vCPUs (AMD EPYC)."]}